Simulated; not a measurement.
{"formula": "CuSc2NpO8", "space_group": "C2/m", "property": "relaxed structure and formation energy", "method": {"name": "r²SCAN+U (U = 3 eV on Cu)", "program": "dft", "known_error": "On oxides, oxysalts and halides of mono- and divalent Cu in our tests, each left out of the fit of its elements' energies, it missed measured formation enthalpies by 0.02 eV per atom on average."}, "notes": ["A learned potential took the relaxation's first steps, and DFT finished it. No distortion of lower symmetry was looked for, except any that an order of spins or orbitals brings, so the crystal may be unstable against one.", "The values with spin–orbit coupling rest on a further run, with no atom moved. All the others leave it out. With Pa to Cm we haven't tested the coupling's effect on the formation energy against measurement, and it can differ much between functionals and between programs.", "The hull is built from a list of measured and predicted phases of these elements, in the same method. Most of those were relaxed by a learned potential and then loosely by DFT, which in a few left the potential's cell as it was.", "The energies of the metals with a U, and of O₂, F₂ and Cl₂, each have a shift that is fitted to measured formation enthalpies.", "A label such as O1 counts that element's sites, in the structure's order.", "Our list of phases has no other structure of this formula, so none was compared.", "Neptunium has no stable isotope, so this crystal is radioactive.", "In our tests on oxides, the gap in r²SCAN with a U missed measured ones by 0.5 eV on average, and was about as often too wide as too narrow."], "caution": "Some of these results are doubtful; see the notes after them.", "structure": {"cell": {"a": 6.999, "b": 6.469, "c": 6.538, "beta": 97.32}, "sites": [["Cu", "2a", 0, 0, 0], ["Sc", "4i", 0.466, 0, 0.2271], ["Np", "2c", 0, 0, 0.5], ["O", "4g", 0, 0.2909, 0], ["O", "4h", 0, 0.3051, 0.5], ["O", "4i", 0.1724, 0, 0.2362], ["O", "4i", 0.2139, 0, 0.6988]], "relaxed_in": "r²SCAN+U (U = 3 eV on Cu)", "before_relaxation": {"source": "a calculated one from the Alexandria database", "space_group": "C2/m", "cell": {"a": 7.078, "b": 6.539, "c": 6.578, "beta": 97.13}, "sites": [["Cu", "2a", 0, 0, 0], ["Sc", "4i", 0.4667, 0, 0.2279], ["Np", "2c", 0, 0, 0.5], ["O", "4g", 0, 0.2921, 0], ["O", "4h", 0, 0.3049, 0.5], ["O", "4i", 0.1714, 0, 0.2377], ["O", "4i", 0.2161, 0, 0.6984]]}}, "values": {"formation_energy_eV_per_atom": -2.717, "energy_above_hull_meV_per_atom": 119, "band_gap_eV": 0.56, "gap_is_direct": false, "least_direct_gap_eV": 0.78, "density_g_per_cm3": 5.86, "volume_Å3_per_atom": 12.23, "magnetic_order": "none", "formation_energy_with_spin_orbit_eV_per_atom": -2.749, "band_gap_with_spin_orbit_eV": 0.51, "least_direct_gap_with_spin_orbit_eV": 0.7, "dimensions_of_bonding": 3, "is_polar": false, "nearest_neighbours_Å": {"Cu–O": 1.83, "Np–O": 1.85, "Sc–O": 2.05}, "neighbours": {"Cu": "6 O (2 at 1.83, 2 at 1.88 and 2 at 2.62 Å) [CuO₄ square]", "Sc": "6 O at 2.05 to 2.23 Å [ScO₆ octahedron, angles 71 to 103°]", "Np": "6 O (2 at 1.85, 2 at 1.97 and 2 at 2.23 Å) [NpO₆ octahedron, uneven bonds, angles 86 to 94°]", "O1": "1 Cu at 1.88 Å and 2 Sc at 2.05 Å", "O2": "1 Np at 1.97 Å and 2 Sc at 2.17 Å", "O3": "1 Cu at 1.83 Å, 1 Sc at 2.06 Å and 1 Np at 2.23 Å", "O4": "1 Np at 1.85 Å, 1 Sc at 2.23 Å and 1 Cu at 2.62 Å"}, "shortest_distances_of_other_pairs_Å": {"Sc–Sc": 3.07, "Cu–Np": 3.27, "Cu–Sc": 3.41, "Sc–Np": 3.69}, "lowest_mixture_of_other_formulas": [{"formula": "Sc2NpO6", "space_group": "P4_2/mnm", "share_of_atoms": 0.75, "formation_energy_eV_per_atom": -3.601, "structure_is_from": "Alexandria"}, {"formula": "CuO", "space_group": "C2/c", "share_of_atoms": 0.167, "formation_energy_eV_per_atom": -0.813, "structure_is_from": "the Materials Project"}, {"formula": "O2", "share_of_atoms": 0.083}], "energy_above_that_mixture_meV_per_atom": 119}, "notes_on_the_results": {"notes": ["With a gap as narrow as this crystal's, r²SCAN+U can put the wrong valley lowest, as it does in Ge.", "Through its 6 O, Cu shares edges with 2 Np, and corners with 8 Sc. Through its 6 O, Sc shares edges with 2 Sc, and corners with 4 Cu and 4 Np. Through its 6 O, Np shares edges with 2 Cu, and corners with 8 Sc.", "The formation energy is relative to Cu's fitted energy, hcp Sc (ferromagnetic in r²SCAN, unlike the real metal; the moments lower that metal by about 40 meV per Sc atom), α-Np and O₂'s fitted energy.", "No moments survive from a start with parallel spins.", "Occupations of the d shells' natural orbitals, out of 1 for each spin, with U = 3 eV on Cu: Cu, 1.00, 0.99 × 2, 0.98, 0.62 in both spins.", "The band gap is indirect, from a point near k = (0.24, 0, −0.19) to the zone-boundary point k = (1, 0, −0.5). The least direct gap lies at a point near k = (0.66, 0, −0.4). Here k is in the reciprocal axes of the conventional cell."]}, "run_times": {"relaxation_and_ground_state": ["The learned potential PET-OMat, first guess at the structure, which DFT may not use (12 atoms): 9 s on 4 vCPUs (AMD EPYC).", "r²SCAN+U single point, 4 runs (12 atoms): from 23 s (96 k-points) to 76 s (288 k-points) on 4 vCPUs (Intel Xeon), summing to 2.8 min.", "r²SCAN+U single point (12 atoms, 64 k-points, spin-polarised): 39 s on 16 vCPUs (Intel Xeon).", "r²SCAN+U relaxation (12 atoms, 147 k-points, 8 steps): 37 s on 16 vCPUs (Intel Xeon).", "r²SCAN+U single point with band energies, 2 runs (12 atoms, 252 k-points): 14 s (bands at 41 k-points) and 21 s (bands at 234 k-points) on 16 vCPUs (Intel Xeon).", "r²SCAN+U single point with band energies (12 atoms, 252 k-points, bands at 15 k-points): 27 s on 4 vCPUs (Intel Xeon).", "r²SCAN+U+SOC single point with band energies (12 atoms, 96 k-points, bands at 13 k-points): 56 s on 16 vCPUs (Intel Xeon).", "Together these used 58 vCPU-minutes."]}}